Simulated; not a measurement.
{"formula": "SrPtUO6", "space_group": "P-31c", "property": "refractive index and optical absorption", "method": {"name": "r²SCAN by independent particles, moved to HSE06's gap, without excitons, local fields, phonons or spin–orbit coupling", "program": "dft", "known_error": "In our tests on 54 crystals with direct gaps over 1.2 eV, it missed the refractive index measured below the gap by 3% on average, while Abbe numbers were about a quarter too high, and absorption near the edge was often only half the measured."}, "notes": ["If this gap lies between the filled and the empty d levels of Pt, excitations within that shell can absorb light far below it.", "The onsets share the error of HSE06's gap. In our three tests on gaps that end in an empty f level, HSE06 without spin–orbit coupling lay 0 to 1.1 eV above the measured optical gap.", "The remaining notes are on the crystal's structure and ground state.", "Where empty 5f levels set the gap, that in r²SCAN can be far narrower than a hybrid functional's, and we haven't tested it against measurement.", "With spin–orbit coupling a gap in r²SCAN is usually too narrow, so it needn't be nearer the real one than the gap without."], "caution": "Some of these results are doubtful; see the notes after them.", "structure": {"cell": {"a": 5.351, "c": 11.024}, "sites": [["Sr", "2b", 0, 0, 0], ["Pt", "2c", "1/3", "2/3", 0.25], ["U", "2d", "2/3", "1/3", 0.25], ["O", "12i", 0.0104, 0.3643, 0.1472]], "relaxed_in": "r²SCAN", "starting_structure": "a calculated one from the Alexandria database"}, "values": {"refractive_index_at_long_wavelengths": 2.11, "electronic_permittivity": 4.46, "refractive_index_at_589_nm": 2.18, "refractive_index_at_589_nm_by_polarisation": {"across c": 2.26, "along c": 2.02}, "birefringence_at_long_wavelengths": 0.214, "birefringence_at_589_nm": 0.247, "abbe_number": 21, "onset_of_direct_absorption_at_1_per_μm_eV": 3.45, "onset_above_band_gap_eV": 0.36, "onset_of_direct_absorption_at_10_per_μm_eV": 4.17, "direct_absorption_at_589_nm_per_μm": 0, "efficiency_of_an_ideal_solar_cell_0.5_μm_thick_by_direct_absorption_percent": 1.6}, "ground_state": {"method": "r²SCAN", "program": "dft", "energy_above_hull_meV_per_atom": 69, "magnetic_order": "none"}, "notes_on_the_results": {"notes": ["Every transition is moved up by 1.66 eV, which makes the least direct gap 3.09 eV, as in HSE06. That is also its band gap.", "The transition across r²SCAN's least direct gap, at Γ, is forbidden or nearly so: its Kane energy 2|p|²/m is under 0.01 eV. The first transition at that point whose mean Kane energy is 1 eV or more lies 2.43 eV higher.", "Direct absorption that is under 1 per μm, but can still matter in a thick piece, begins at the least direct gap of 3.09 eV.", "Some polarisation reaches 1 per μm at 3.41 eV, and at 3.55 eV all of them do, a spread of 0.14 eV. By axis, it is first reached at 3.41 eV across c and 3.55 eV along c. In between, the strongest absorption falls back to 1.4 per μm, at 3.54 eV.", "Up to 10 eV, the mean ε₂, smoothed by 0.1 eV, has 5 peaks, of which the lowest in energy and the most prominent are 2.1 at 4.3 eV, 5.0 at 5.5 eV, 5.8 at 7.8 eV and 4.7 at 9.4 eV.", "Sunlight (AM1.5G) offers 1.4 mA/cm² above the band gap of 3.09 eV, of which a film 500 nm thick on a mirror, with no reflection at its front, absorbs 0.6. With only the radiative loss of a perfect absorber with that gap, a film's efficiency would be 1.6%. That is as uncertain as the absorption near the edge.", "The shift exceeds the gap that it corrects, so the strength of the absorption near the edge is uncertain. With an empty 5f shell, the real absorption can begin far under HSE06's gap. UO₃'s begins about 1 eV under it (Wei et al., Chem. Sci. 16, 6744, 2025), and uranyl salts absorb from 2.5 eV (Skrodzki et al., Sci. Rep. 8, 11629, 2018), though our HSE06 gives UO₂F₂ a gap of 5.0 eV. If p, d or f levels of Pt and uranium form a band edge, spin–orbit coupling mixes them, which can brighten a weak or forbidden transition, though not one that parity forbids, and can shrink the spread between polarisations. r²SCAN misplaces the f levels of uranium, so the transitions from or to them are unreliable.", "Spin–orbit coupling, which is left out, narrows the least direct gap by 0.22 eV, and may move the onsets by as much."]}, "run_times": {"this_property": ["HSE06 single point with band energies (18 atoms, 75 k-points, bands at 3 k-points): 2.6 min on 16 vCPUs (Intel Xeon).", "r²SCAN single point with independent-particle optics (18 atoms, 75 k-points, 180 bands, k·p interpolation between the k-points): 74 s on 4 vCPUs (Intel Xeon).", "r²SCAN single point with independent-particle optics (18 atoms, 75 k-points, 1 k-point for the optics, 68 empty bands): 34 s on 4 vCPUs (Intel Xeon).", "Together these used 49 vCPU-minutes."]}}